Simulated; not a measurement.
{"formula": "ScInO3", "space_group": "P6_3/mmc", "property": "phonon spectrum", "method": {"name": "harmonic phonons by finite displacements in r²SCAN", "program": "The DFT code for the forces and phonopy 4.13 for the interpolation, with our own scripts for the force constants and sums", "known_error": "In our tests of r²SCAN on insulators without moments, the highest optical frequency at Γ, without any longitudinal shift, was typically 1.3% from the measured one (91 crystals) and the entropy at 298 K 1.2% (62), with nine in ten within about 6 and 4%, but one soft polar mode was 30% too low."}, "notes": ["The force constants are from frozen waves at 8 distinct wavevectors, on a superlattice that is at least 13 Å across.", "The LO–TO splitting is from Born charges and ε∞ found by perturbation theory with r²SCAN.", "The optical frequencies at Γ are without the shift of the longitudinal modes.", "The sums over the modes are given whether or not the crystal survives to each temperature, and leave out anharmonicity and thermal expansion.", "An instability between the calculated wavevectors could be missed, as could a weak one to a uniform strain.", "The Debye temperature is that of a Debye spectrum with the same mean frequency, and can lie far from the usual one, which rests on the sound waves.", "The dispersion's lines are in the reciprocal axes of the conventional cell, and run from Γ up to the wave that doubles the primitive cell. A point with * is interpolated, which is least sure for the lowest branches, and can make a real mode imaginary. At ζ = 0 the longitudinal modes have their shift for that direction.", "The remaining notes are on the crystal's structure and ground state.", "The gap in r²SCAN is typically 20 to 30% too narrow, by our tests."], "caution": "The crystal's structure or ground state is in some doubt; see the notes after the results.", "structure": {"cell": {"a": 3.434, "c": 12.532}, "sites": [["Sc", "2c", "1/3", "2/3", 0.25], ["In", "2a", 0, 0, 0], ["O", "2b", 0, 0, 0.25], ["O", "4f", "1/3", "2/3", 0.0814]], "relaxed_in": "r²SCAN", "starting_structure": "a calculated one from the Alexandria database"}, "values": {"has_imaginary_modes": false, "highest_frequency_cm-1": 734, "optical_frequencies_at_gamma_cm-1": [72, 72, 102, 102, 121, 121, 150, 176, 181, 315, 315, 320, 320, 321, 337, 337, 342, 342, 407, 450, 598, 598, 598, 598, 599, 602, 651], "highest_longitudinal_frequency_at_gamma_cm-1": 734, "frequencies_at_zone_boundary_cm-1": {"A": [46, 46, 46, 46, 90, 90, 114, 114, 114, 114, 212, 212, 317, 317, 317, 317, 340, 340, 340, 340, 411, 411, 598, 598, 598, 598, 600, 600, 648, 648], "M": [90, 114, 124, 134, 147, 165, 176, 206, 234, 235, 252, 286, 287, 307, 343, 377, 388, 393, 399, 400, 457, 463, 509, 510, 515, 516, 555, 555, 673, 674], "L": [103, 103, 127, 127, 164, 164, 185, 185, 227, 227, 287, 287, 291, 291, 349, 349, 396, 396, 402, 402, 460, 460, 506, 506, 518, 518, 555, 555, 673, 673]}, "dispersion_cm-1": {"(ζ, 0, 0)": {"ζ = 0": [0, 0, 0, 72, 72, 102, 102, 121, 121, 150, 176, 181, 315, 320, 320, 321, 337, 337, 342, 342, 407, 418, 450, 598, 598, 598, 599, 602, 651, 734], "ζ = 1/4": [76, 80, 107, 119, 129, 131, 149, 163, 190, 217, 264, 280, 292, 293, 297, 309, 350, 361, 373, 378, 427, 427, 466, 473, 567, 578, 578, 584, 716, 727], "ζ = 1/2": [90, 114, 124, 134, 147, 165, 176, 206, 234, 235, 252, 286, 287, 307, 343, 377, 388, 393, 399, 400, 457, 463, 509, 510, 515, 516, 555, 555, 673, 674]}, "(ζ, ζ, 0)": {"ζ = 0": [0, 0, 0, 72, 72, 102, 102, 121, 121, 150, 176, 181, 315, 320, 320, 321, 337, 337, 342, 342, 407, 418, 450, 598, 598, 598, 599, 602, 651, 734], "ζ = 1/3*": [89, 109, 157, 157, 198, 198, 222, 253, 253, 258, 265, 265, 325, 337, 337, 359, 359, 384, 411, 443, 473, 477, 487, 487, 496, 496, 544, 544, 665, 665], "ζ = 1/2": [90, 114, 124, 134, 147, 165, 176, 206, 234, 235, 252, 286, 287, 307, 343, 377, 388, 393, 399, 400, 457, 463, 509, 510, 515, 516, 555, 555, 673, 674]}, "(0, 0, ζ)": {"ζ = 0": [0, 0, 0, 72, 72, 102, 102, 121, 121, 150, 181, 225, 315, 315, 320, 320, 337, 337, 342, 342, 407, 415, 598, 598, 598, 598, 599, 602, 644, 651], "ζ = 1/4*": [24, 24, 46, 64, 64, 107, 107, 119, 119, 128, 195, 222, 316, 316, 319, 319, 338, 338, 341, 341, 408, 414, 598, 598, 598, 598, 599, 602, 645, 651], "ζ = 1/2": [46, 46, 46, 46, 90, 90, 114, 114, 114, 114, 212, 212, 317, 317, 317, 317, 340, 340, 340, 340, 411, 411, 598, 598, 598, 598, 600, 600, 648, 648]}}, "density_of_states": {"bin_width_cm-1": 40, "percent_of_modes": [0, 2, 8, 9, 7, 7, 6, 8, 10, 7, 6, 7, 5, 6, 5, 1, 2, 4, 1]}, "mean_frequency_cm-1": 344, "mean_frequency_by_element_cm-1": {"Sc": 315, "In": 157, "O": 416}, "debye_temperature_of_the_mean_frequency_K": 660, "widest_gap_cm-1": 0, "zero_point_energy_meV_per_atom": 64.0, "vibrational_free_energy_meV_per_atom": {"50 K": 64, "100 K": 63, "200 K": 54, "298 K": 38, "600 K": -48, "1000 K": -218}, "vibrational_entropy_J_per_K_mol_atoms": {"50 K": 1.0, "100 K": 4.4, "200 K": 12.3, "298 K": 19.3, "600 K": 34.5, "1000 K": 46.7}, "isochoric_heat_capacity_J_per_K_mol_atoms": {"50 K": 2.6, "100 K": 7.6, "200 K": 15.5, "298 K": 19.5, "600 K": 23.3, "1000 K": 24.3}, "isochoric_specific_heat_at_298_K_J_per_g_K": 0.468, "mean_on_site_force_constant_N_per_m": {"Sc": 327, "In": 211, "O": 185}, "rms_displacement_along_one_axis_at_298_K_Å": {"Sc": 0.066, "In": 0.069, "O": 0.079}, "rms_displacement_along_one_axis_at_0_K_Å": {"Sc": 0.04, "In": 0.034, "O": 0.055}, "rms_displacement_by_axis_at_298_K_Å": {"Sc": {"c": 0.07, "perpendicular to c": 0.064}, "In": {"c": 0.079, "perpendicular to c": 0.063}, "O": {"c": 0.08, "perpendicular to c": 0.078}}}, "ground_state": {"method": "r²SCAN", "program": "dft", "energy_above_hull_meV_per_atom": 89, "magnetic_order": "none"}, "notes_on_the_results": {"notes": ["The zone's boundary is listed only where a wave doubles the cell. The softest mode there has 61% of its kinetic energy on In, 21% on O and 18% on Sc, and moves the atoms mostly perpendicular to c.", "The spectrum has no gap wider than 6 cm⁻¹.", "The remaining notes are on the crystal's structure and ground state.", "Another structure of this formula, one from OQMD in space group R-3, lies 52 meV per atom below the crystal."]}, "run_times": {"this_property": ["r²SCAN single point (10 atoms, 256 k-points): 11 s on 4 vCPUs (AMD EPYC).", "r²SCAN single point, 41 runs: from 10 s (10 atoms, 256 k-points) to 59 s (40 atoms, 64 k-points) on 16 vCPUs, summing to 17 min.", "r²SCAN DFPT permittivity and Born charges with their ground state (10 atoms, 192 k-points, further k-points of its own for the field's response): 9 s on 16 vCPUs (AMD EPYC).", "phonopy, phonon spectrum and thermal properties from given force constants (10 atoms): 3 s on 4 vCPUs (AMD EPYC).", "phonopy, phonon density of states from given force constants (10 atoms): 2 s on 4 vCPUs (AMD EPYC).", "phonopy, phonon dispersion from given force constants (10 atoms): 2 s on 4 vCPUs (AMD EPYC).", "Together these used 4.6 vCPU-hours."]}}